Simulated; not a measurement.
{"formula": "LaAs2", "space_group": "P2_1/c", "property": "point defect", "of": {"defect": "La vacancy"}, "method": {"name": "HSE06 supercell at one k-point, with the atoms held where r²SCAN+rVV10 left them after a search in PBEsol, and corrected for its size", "program": "VASP 6.6.1, with our DFT code for the band gap and the permittivities, and pydefect 0.10.1 for the correction"}, "notes": ["Charges from +3 to −3 were calculated, in a supercell of 48 atoms whose images lie 11.0 Å apart. There, at one mean-value k-point, away from Γ, VASP relaxed 16 defect structures with PBEsol, and then, with r²SCAN+rVV10, the best at each charge that the defect held. A relaxation stops, often at its first step in the second functional, once it is predicted to gain under 4 meV more in the first or 8 meV in the second, and that gain is counted. One that runs out of steps may have up to 50 meV left. The size correction (after Kumagai and Oba) uses a static permittivity of 19 to 27 by axis.", "VASP then ran HSE06 on six of the defect's structures and on the perfect cell, with the atoms held. Those are the states that were stable in r²SCAN or might become so, and the hybrid hasn't tested any other charge. The valence-band top is the perfect cell's highest level, moved by r²SCAN's step from its k-point to the true top, and the gap of 0.4 eV is HSE06's by our DFT code."], "caution": "Some of these results are doubtful; see the notes after them.", "values": {"host_band_gap_eV": 0.4}, "structure": {"cell": {"a": 4.24, "b": 6.935, "c": 10.683, "beta": 106.6}, "sites": [["La", "4e", 0.0877, 0.1847, 0.361], ["As", "4e", 0.284, 0.6228, 0.4506], ["As", "4e", 0.4649, 0.15, 0.6704]], "relaxed_in": "r²SCAN+rVV10", "starting_structure": "a calculated one from the Materials Project"}, "ground_state": {"method": "r²SCAN+rVV10", "program": "our DFT code", "energy_above_hull_meV_per_atom": 0, "magnetic_order": "none"}, "notes_on_the_results": {"notes": ["A carrier is widely spread in the hybrid. In so small a cell its exchange with itself and the size correction then make its level too deep, so that isn't settled. In our tests such acceptors came out 0.15 to 0.35 eV deeper than measured.", "As the Fermi level rises through the gap, the defect's charge seems to go from 0 to −2, then −3. (0/−2) isn't settled, and came out 0.12 eV above the valence-band top and 0.28 eV below the conduction-band bottom. It takes more than one electron at once, but there the charge −1 lies 0.01 eV higher, so near that a negative U isn't shown. (−2/−3) isn't settled, and came out 0.23 eV above the valence-band top and 0.16 eV below the conduction-band bottom. No positive state was found to be stable in the gap (though the crossing (+2/0) lies only 0.09 eV inside the valence band).", "Counting from the valence-band top, the study from r²SCAN+rVV10's energies, in the same gap, has (0/−1) not settled; (−1/−2) not settled; (−2/−3) at 0.14 eV. Not all of that study's levels are settled.", "At a charge of 0, with one unpaired electron and 37% of the atoms' spin on two As, its 9 nearest As (at first 3.06 to 3.28 Å away) move by up to 0.1 Å outwards and 0.4 Å inwards. At a charge of −2, with one unpaired electron and 36% of the atoms' spin on four As, its 9 nearest As (at first 3.06 to 3.28 Å away) move by up to 0.1 Å outwards and 0.1 Å inwards. At a charge of −3, its 9 nearest As (at first 3.06 to 3.28 Å away) move by up to 0.1 Å outwards and 0.1 Å inwards.", "At a charge of 0 and −2 a carrier has a wide orbital, which in so small a cell gains up to 0.11 eV too much by exchange with itself, so it may be bound that much less.", "Much of the conduction-band bottom lies on La, whose 4f levels r²SCAN+rVV10 misplaces, so the defect's levels are less sure than usual. That near the conduction-band bottom, and at so high a charge, (0/−2) and (−2/−3) may not lie in the gap at all, given the error of the correction for the cell's size.", "The study in r²SCAN has these doubts, which the hybrid hasn't tested. Two or more of the vacancy's holes can bond the anions around it in many ways, and the search began from few of those. In our tests on cations' vacancies a wider one lowered some states by over 1 eV, and changed the stable charges of 25 of 38, mostly by adding a positive one low in the gap. So at the charges that hold that many holes the energy may be too high, and a stable charge or a level may be missing or wrong.", "The remaining notes are on the crystal's structure and ground state.", "In r²SCAN+rVV10, a gap as narrow as this crystal's is often half the real one, or less."], "on_the_method": {"known_error": "This sort of defect wasn't checked systematically, but donors' levels deeper than 0.1 eV were 0.3 eV from measured ones on average, and anion vacancies' 0.5 eV."}}, "run_times": {"this_property": ["Our DFT code, r²SCAN single point, 2 runs (12 atoms): 11 s (36 k-points) and 24 s (126 k-points) on 4 vCPUs (AMD EPYC).", "Our DFT code, r²SCAN single point with band energies, 2 runs (12 atoms, 72 k-points): 12 s (bands at 47 k-points) and 20 s (bands at 157 k-points) on 16 vCPUs (AMD EPYC).", "Our DFT code, r²SCAN single point with band energies (12 atoms, 72 k-points, bands at 10 k-points): 15 s on 4 vCPUs (AMD EPYC).", "Our DFT code, HSE06 single point with band energies (12 atoms, 48 k-points, bands at 7 k-points): 5.4 min on 16 vCPUs (Intel Xeon).", "Our DFT code, r²SCAN single point with band energies (12 atoms, 72 k-points, bands at 4 k-points): 26 s on 4 vCPUs (Intel Xeon).", "Our DFT code, r²SCAN DFPT Γ-point phonons, permittivity and Born charges with their ground state (12 atoms, 72 k-points, further k-points of its own for the field's response): 2.4 min on 16 vCPUs (Intel Xeon).", "pydefect, finite-size charge corrections, 24 runs: 1 to 3 s each on 4 vCPUs (AMD EPYC), summing to 48 s.", "Its runs, timed or not, include those on the perfect crystal, and the semilocal search for the defect's structures."]}}